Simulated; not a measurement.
{"formula": "CsZnCl3", "space_group": "C2/m", "property": "effective masses", "method": {"name": "r²SCAN+rVV10 without spin–orbit coupling or phonons, as the bare bands' conductivity masses, averaged over each edge's carriers at 300 K", "program": "The DFT code and BoltzTraP2 26.3.1", "known_error": "In our tests against HSE06 with spin–orbit coupling, r²SCAN's mean masses were 8% off for the electrons of 12 semiconductors and 13% off for the holes of nine, which were mostly too light."}, "notes": ["A carrier's mass is the harmonic mean over directions.", "The distance to the next band is the least at one k-point, among the states within 0.1 eV of the edge.", "The remaining notes are on the crystal's structure and ground state.", "The gap of a halide in r²SCAN+rVV10 is typically 25 to 35% too narrow, by our tests."], "caution": "The crystal's structure or ground state is in some doubt; see the notes after the results.", "values": {"electron_mass_mₑ": 0.46, "electron_masses_by_direction_mₑ": {"at 20° from the normal to the ab plane": 0.51, "across that direction": 0.43}, "electron_density_of_states_mass_mₑ": 0.45, "effective_density_of_conduction_states_at_300_K_per_cm3": 7.5e+18, "conduction_bottom_at": "Γ", "distance_to_the_next_conduction_band_eV": 1.18, "hole_mass_mₑ": 2.4, "hole_masses_by_direction_mₑ": {"at 12° from [101]": 1.1, "along b": 3.6, "at 26° from [10−1]": 12}, "hole_density_of_states_mass_mₑ": 3.3, "effective_density_of_valence_states_at_300_K_per_cm3": 1.5e+20, "valence_top_at": "Γ", "distance_to_the_next_valence_band_eV": 0.09}, "structure": {"cell": {"a": 11.266, "b": 9.698, "c": 5.467, "beta": 90.75}, "sites": [["Cs", "4i", 0.1802, 0, 0.271], ["Zn", "4g", 0, 0.3365, 0], ["Cl", "4i", 0.3927, 0, 0.777], ["Cl", "8j", 0.1167, 0.2121, 0.7634]], "relaxed_in": "r²SCAN+rVV10", "starting_structure": "a calculated one from the Open Quantum Materials Database"}, "ground_state": {"method": "r²SCAN+rVV10", "program": "dft", "energy_above_hull_meV_per_atom": 12, "magnetic_order": "none"}, "notes_on_the_results": {"notes": ["The remaining notes are on the crystal's structure and ground state.", "The crystal lies 12 meV per atom above another structure of this formula, one from our own calculations in space group Pnma."]}, "run_times": {"this_property": ["r²SCAN+rVV10 single point with band energies, 5 runs (10 atoms, 30 k-points): from 11 s (bands at 60 k-points) to 14 s (bands at 320 k-points) on 16 vCPUs (Intel Xeon), summing to 59 s.", "BoltzTraP2, band interpolation and Boltzmann transport (10 atoms, 7 bands, 581 irreducible k-points): 6 s on 4 vCPUs (AMD EPYC).", "Together these used 16 vCPU-minutes."]}}